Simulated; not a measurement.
{"reaction": "BiPh3 → BiPh2 + Ph", "what": "Loss of Ph from triphenylbismuth as a radical, in the gas", "ligands": {"Ph": "phenyl"}, "about": "Each species is calculated as one uncharged molecule in vacuum, in its lowest form found, whatever its form in a real solid, liquid or vapour. Molecules are chosen to fill series, and some have never been made.", "series": ["Loss of Ph from MPh3 as a radical, in the gas", "Loss of X from BiX3 as a radical, in the gas", "Loss of Ph from BiPhZ2 as a radical, in the gas"], "method": {"program": "The DFT code, in Gaussian basis sets, with all electrons and scalar relativity (X2C).", "structures": "Shapes, conformers and spins were searched with the learned potential OrbMol-v2. The lowest few of each spin were then relaxed in PBE0-D3(BJ), which also gave the harmonic vibrations. That used x2c-TZVPPall on C and H, and the energies' basis on other atoms.", "energies": "Single points on those structures, each with a search for lower electronic states, in x2c-TZVPPall (quadruple zeta from K on) with added diffuse functions, and with no counterpoise correction. Open shells are unrestricted, and so is a singlet where that lowers it. Each species has the spin that is lowest in ωB97M-V, which is the main method. ωB97M(2) is a double hybrid.", "CCSD(T)": "On restricted Hartree–Fock orbitals, in x2c-TZVPPall, plus MP2's change on going to x2c-QZVPPall with added diffuse functions. Hf to Hg instead have cc-pwCVTZ-PP and cc-pwCVQZ-PP, with core potentials. The valence is correlated, with any shells just under it, and the rest is frozen. It isn't extrapolated to a complete basis.", "thermal_terms": "An ideal gas at 1 bar, of rigid rotors with PBE0-D3(BJ)'s unscaled harmonic vibrations. The entropy of modes under about 100 cm⁻¹ is damped by Grimme's formula. Only one conformer counts, so entropies and free energies of floppy molecules are rough. All the methods share these terms, and the spin–orbit shift.", "charges_and_bond_orders": "Intrinsic charges and spin populations come from the DFT code's own form of intrinsic atomic orbitals, and bond orders are Wiberg–Mayer indices in similar orbitals.", "spin_orbit_coupling": "Its shift is that of self-consistent two-component PBE0, in a triple-zeta basis with spin–orbit core potentials on heavy atoms. A light degenerate radical has its first-order lowering instead, and a free F, Cl or Br atom has its hydride's shift plus that lowering (an atom's from the DFT code's built-in PBE atom)."}, "check_against_measurements": "This reaction counts as unchecked, as the check had too few cases like it. On 36 measured main-group bond enthalpies (nearly all to H, halogens or alkyls, and none of them to Ga or In), ωB97M-V is off by a mean of 10 kJ/mol (3.1%), and passes the marks that were set beforehand.", "check_of_the_search": "Of 139 random reactions that were searched again, with 2.5 times the effort and other random starts, 0 of 263 species and 2 of 32 saddles came out over 4 kJ/mol lower. The largest fall in a barrier was 41 kJ/mol (13%). The reaction enthalpies moved by a mean of 0.1 kJ/mol (0.04%). That leaves out 1 whose repeat hadn't ended.", "products_less_reactants": {"enthalpy_at_298_K_kJ_per_mol": {"ωB97M-V": 256.4, "PBE0-D3(BJ)": 249.9, "r²SCAN-D4": 230.3, "ωB97M(2)": 267.0, "CCSD(T)": 261.4}, "agreement": "The 5 values agree on its sign. They span 37 kJ/mol, or 14% of ωB97M-V's.", "its_parts_kJ_per_mol": {"ωB97M-V electronic energy": 273.4, "spin–orbit shift": -8.2, "PBE0-D3(BJ) zero-point energy": -7.9, "heating to 298 K": -0.8}, "PBE0-D3(BJ)_entropy_at_298_K_J_per_mol_K": 197, "ωB97M-V_Gibbs_energy_at_1_bar_kJ_per_mol": {"298 K": 198, "500 K": 155, "700 K": 113}, "D3(BJ)_dispersion's_part_of_PBE0's_value_kJ_per_mol": 24.1}, "the_broken_bond_in_PBE0-D3(BJ)": {"ligand": "Ph", "distances_Å": {"Bi–C": 2.24}, "bond_order": 0.9, "relaxed_force_constant_N_per_m": 192, "ligand's_intrinsic_charge_e": -0.24, "ligand's_Bader_charge_e": -0.34, "electronic_energy_to_part_the_unrelaxed_fragments_kJ_per_mol": 279, "their_relaxation_afterwards_kJ_per_mol": {"the rest": -3, "the ligand": -9}}, "ceilings_on_the_rate": {"method": "A rough ceiling, as no path was searched: the equilibrium constant, times the rate at which the two products would rejoin if every collision of hard spheres 5 Å across did so, and at most kT/h. A barrier to rejoining, a change of spin or the need to line up makes the real rate lower, perhaps by powers of ten. It's the forward rate alone, in the high-pressure limit, so a small molecule at a reactor's pressure can be far slower, and a surface far faster. The rates aren't checked against measurements, and an error of 10 kJ/mol changes one 8-fold at 300 °C. The methods share their entropies, whose error can be tenfold too, and isn't in the spread.", "200 °C": {"log10_of_the_rate_per_s": {"ωB97M-V": -8.1, "PBE0-D3(BJ)": -7.4, "r²SCAN-D4": -5.2, "ωB97M(2)": -9.3, "CCSD(T)": -8.7}, "spread_across_methods_in_powers_of_ten": 4.0, "in_ωB97M-V": {"set_by": "the products' parting", "ΔH_kJ_per_mol": 254, "log10_of_the_prefactor_of_exp(−ΔH/RT)_per_s": 20.0}}, "300 °C": {"log10_of_the_rate_per_s": {"ωB97M-V": -3.1, "PBE0-D3(BJ)": -2.5, "r²SCAN-D4": -0.7, "ωB97M(2)": -4.1, "CCSD(T)": -3.6}, "spread_across_methods_in_powers_of_ten": 3.3, "in_ωB97M-V": {"set_by": "the products' parting", "ΔH_kJ_per_mol": 253, "log10_of_the_prefactor_of_exp(−ΔH/RT)_per_s": 19.9}}, "400 °C": {"log10_of_the_rate_per_s": {"ωB97M-V": 0.4, "PBE0-D3(BJ)": 0.9, "r²SCAN-D4": 2.4, "ωB97M(2)": -0.5, "CCSD(T)": 0.0}, "spread_across_methods_in_powers_of_ten": 2.8, "in_ωB97M-V": {"set_by": "the products' parting", "ΔH_kJ_per_mol": 252, "log10_of_the_prefactor_of_exp(−ΔH/RT)_per_s": 19.9}}}, "species": [{"species": "BiPh3", "name": "triphenylbismuth", "formula": "C18H15Bi", "spin": "singlet", "starts_relaxed": {"by the learned potential": 32, "by DFT, until clearly higher": 1}, "in_PBE0-D3(BJ)": {"bonds_to_the_centre": [{"ligand": "Ph", "count": 3, "distances_Å": {"Bi–C": 2.24}, "bond_order": 0.9, "relaxed_force_constant_N_per_m": 192, "ligand's_intrinsic_charge_e": -0.24}], "angles_degrees": {"C–Bi–C": [94]}, "centre's_charge_e": {"intrinsic": 0.71, "Bader": 1.02}, "dipole_moment_D": 0.25, "highest_filled_level_eV": -6.63, "orbital_gap_eV": 5.98, "zero_point_energy_kJ_per_mol": 712.1, "entropy_at_298_K_J_per_mol_K": 558, "strongest_harmonic_infrared_bands_[cm⁻¹,km/mol]": [[721, 92], [750, 88], [1470, 31], [3197, 49], [3209, 87]], "atoms_Å": "Bi 0.000 0.000 0.000; C 2.870 1.130 -0.875; C 3.764 1.978 -1.514; C 3.296 3.015 -2.308; C 1.931 3.201 -2.465; C 1.038 2.349 -1.828; C 1.500 1.311 -1.024; H 3.248 0.325 -0.254; H 4.830 1.829 -1.389; H 3.995 3.677 -2.805; H 1.559 4.008 -3.085; H -0.028 2.509 -1.962; C 0.739 2.368 2.031; C 0.666 3.110 3.202; C -0.225 2.751 4.203; C -1.047 1.647 4.029; C -0.976 0.907 2.856; C -0.080 1.259 1.850; H 1.442 2.656 1.258; H 1.310 3.972 3.333; H -0.280 3.330 5.116; H -1.745 1.361 4.807; H -1.627 0.047 2.737; C 1.930 -2.489 0.054; C 2.897 -3.372 0.514; C 3.484 -3.172 1.755; C 3.101 -2.088 2.531; C 2.136 -1.203 2.068; C 1.545 -1.396 0.825; H 1.482 -2.661 -0.920; H 3.191 -4.218 -0.096; H 4.238 -3.861 2.117; H 3.556 -1.928 3.502; H 1.849 -0.356 2.682"}}, {"species": "BiPh2", "name": "diphenylbismuth", "formula": "C12H10Bi", "spin": "doublet", "⟨S²⟩_in_ωB97M-V": 0.756, "starts_relaxed": {"by the learned potential": 32, "by DFT, until clearly higher": 1}, "in_PBE0-D3(BJ)": {"bonds_to_the_centre": [{"ligand": "Ph", "count": 2, "distances_Å": {"Bi–C": 2.229}, "bond_order": 0.94, "relaxed_force_constant_N_per_m": 192, "ligand's_intrinsic_charge_e": -0.23}], "angles_degrees": {"C–Bi–C": [96]}, "centre's_charge_e": {"intrinsic": 0.47, "Bader": 0.69}, "centre's_intrinsic_spin_population": 0.95, "dipole_moment_D": 0.27, "highest_filled_level_eV": -5.31, "orbital_gap_eV": 2.67, "zero_point_energy_kJ_per_mol": 473.5, "entropy_at_298_K_J_per_mol_K": 467, "strongest_harmonic_infrared_bands_[cm⁻¹,km/mol]": [[718, 72], [746, 62], [1469, 20], [3197, 44], [3210, 50]], "atoms_Å": "Bi 0.000 0.000 0.000; C -0.255 -3.188 -0.110; C 0.133 -4.504 0.101; C 1.372 -4.786 0.659; C 2.221 -3.747 1.008; C 1.832 -2.431 0.799; C 0.593 -2.136 0.233; H -1.226 -2.985 -0.548; H -0.537 -5.312 -0.169; H 1.674 -5.813 0.822; H 3.191 -3.960 1.444; H 2.512 -1.631 1.075; C -0.923 -1.271 -2.787; C -1.696 -1.404 -3.931; C -2.799 -0.586 -4.127; C -3.125 0.370 -3.176; C -2.351 0.503 -2.032; C -1.245 -0.319 -1.821; H -0.066 -1.919 -2.648; H -1.434 -2.149 -4.674; H -3.403 -0.692 -5.020; H -3.986 1.012 -3.323; H -2.623 1.254 -1.297"}}, {"species": "Ph", "name": "phenyl radical", "formula": "C6H5", "smiles": "[c]1ccccc1", "spin": "doublet", "⟨S²⟩_in_ωB97M-V": 0.759}], "run_times": ["search over shapes, conformers and spins, with the learned potential OrbMol-v2, 3 runs (11 to 34 atoms): 17 to 240 s each on 4 vCPUs (AMD EPYC).", "PBE0-D3(BJ) relaxations and vibrations, in the DFT code, 2 runs (23 to 34 atoms): 397 to 708 s each on 16 vCPUs (AMD EPYC).", "single points in four functionals, with PBE0's charges and bond orders, in the DFT code, 2 runs (23 to 34 atoms): 126 to 403 s each on 16 vCPUs (AMD EPYC).", "PBE0-D3(BJ) relaxations and vibrations, in the DFT code (11 atoms): 28 s on 4 vCPUs (AMD EPYC).", "single points in four functionals, with PBE0's charges and bond orders, in the DFT code (11 atoms): 41 s on 4 vCPUs (AMD EPYC).", "PBE0 single points without and with spin–orbit coupling, in the DFT code (34 atoms): 42 s on 16 vCPUs (AMD EPYC).", "CCSD(T) in a triple-zeta basis, and MP2 in a quadruple-zeta one, in the DFT code, 2 runs (23 to 34 atoms): 118 to 131 s each on one H200.", "PBE0 single points without and with spin–orbit coupling, in the DFT code (23 atoms): 109 s on 8 vCPUs (AMD EPYC).", "PBE0 single points without and with spin–orbit coupling, in the DFT code (11 atoms): 17 s on 4 vCPUs (AMD EPYC).", "CCSD(T) in a triple-zeta basis, and MP2 in a quadruple-zeta one, in the DFT code (11 atoms): 76 s on 16 vCPUs (AMD EPYC).", "PBE0-D3(BJ) single points of the two unrelaxed fragments, in the DFT code (23 atoms): 18 s on 16 vCPUs (AMD EPYC)."]}